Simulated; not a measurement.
{"formula": "Mg3Ni5O8", "space_group": "R-3m", "property": "magnetic ordering temperature, exchange couplings and magnons", "method": {"name": "r²SCAN linear response, with a classical Monte Carlo", "program": "The DFT code and UppASD 6.0.2"}, "notes": ["These values belong to the calculated collinear order, which may well not be the real one, and another order would have others.", "The spins are turned slightly, with all the electrons free to relax, and the energy is mapped on E = −Σ J e·e over pairs of unit vectors, so a positive J favours parallel spins.", "The response leaves out the U with which the crystal was relaxed.", "The model leaves out anisotropy, which can hold a collinear order against a small gain.", "The Curie–Weiss temperature is much rougher than an ordering temperature, and can have the wrong sign where couplings compete.", "A coupling's neighbours are the number of such pairs that an atom of its first site has, on average.", "With the same couplings, quantum spins S would have mean-field and Curie–Weiss temperatures (S + 1)/S times as large as these classical ones.", "An element's sites are numbered as they come in the structure.", "The remaining notes are on the crystal's structure and ground state.", "In our tests on oxides of divalent Mn or Ni, the gap in r²SCAN with a U was mostly too narrow, by up to 1.8 eV.", "r²SCAN+U can choose the wrong magnetic order, or give one to a crystal that really has none."], "caution": "Some of these results are doubtful; see the notes after them.", "values": {"curie_temperature_K": null, "mean_field_temperature_K": null, "curie_weiss_temperature_K": -148, "model_keeps_the_order": false, "magnon_bandwidth_meV": null, "mean_spins_with_what_they_induce_μB": {"Ni1": 1.83, "Ni2": 1.85, "Ni3": 2.01}, "chief_couplings": [{"pair": "Ni2–Ni3", "distance_Å": 2.96, "neighbours": 6, "spins": "opposed", "J_meV": 2.9}, {"pair": "Ni1–Ni3", "distance_Å": 2.97, "neighbours": 6, "spins": "parallel", "J_meV": 2.9}, {"pair": "Ni3–Ni3", "distance_Å": 2.97, "neighbours": 4, "spins": "parallel", "J_meV": 3.5}, {"pair": "Ni3–Ni3", "distance_Å": 5.92, "neighbours": 6, "spins": "parallel", "J_meV": -0.6}, {"pair": "Ni3–Ni3", "distance_Å": 5.95, "neighbours": 6, "spins": "parallel", "J_meV": -0.6}, {"pair": "Ni1–Ni2", "distance_Å": 4.2, "neighbours": 6, "spins": "opposed", "J_meV": -25.8}]}, "structure": {"cell": {"a": 5.945, "c": 14.472}, "sites": [["Mg", "9d", 0.5, 0, 0.5], ["Ni", "3a", 0, 0, 0], ["Ni", "3b", 0, 0, 0.5], ["Ni", "9e", 0.5, 0, 0], ["O", "6c", 0, 0, 0.2488], ["O", "18h", 0.1662, 0.8338, 0.0838]], "relaxed_in": "r²SCAN+U (U = 2.4 eV on Ni)", "starting_structure": "a calculated one from the Alexandria database"}, "ground_state": {"method": "r²SCAN+U", "program": "dft", "energy_above_hull_meV_per_atom": 9, "magnetic_order": "ferrimagnetic"}, "notes_on_the_results": {"notes": ["In this calculation it is an insulator. The moments on O1 (0.16 μB) and O2 (0.10 μB) count as induced, and not as spins. Induced moments are by Hirshfeld's partitioning.", "All of one atom's couplings add up to: Ni1 +169, Ni2 +136, Ni3 +7.11 meV. In such a sum each counts as positive where it favours this order. The model fades them out between 7 and 14 Å, and each sum is of the faded ones, though the chief couplings are given whole. In the model, parallel spins lie 55 meV per spin above this order, with the structure held.", "Cooled in UppASD, the model ends in a spiral or canted state, 2.5 meV per spin below this order. That gain is 7.2% of the cooled state's energy. In that state the Ni2–Ni3 pairs at 2.96 Å that are opposed in this order have a mean cosine of 0.00, and the Ni1–Ni3 pairs at 2.97 Å that are parallel in this order have a mean cosine of +0.12.", "In a classical Monte Carlo (UppASD) the cooled state orders at 422 K, against 590 K in mean field. Since that state isn't the collinear order that was calculated, neither of its temperatures is given as a value. Couplings from small turns may not hold so far from the calculated order, so they suggest only that turning some spins would lower it. In a ferrimagnet the Curie–Weiss temperature describes only the susceptibility far above the transition, and says little about the transition itself.", "The response is on a k-mesh of 125 points, with a smearing of 0.05 eV.", "For Cr, Mn, Fe and Ni, r²SCAN's couplings are usually too strong (judging by Alaei et al., arXiv:2504.15764). Classical spins order too low, which partly hides that in the temperature."]}, "run_times": {"this_property": ["r²SCAN single point (16 atoms, 5×5×5 k-mesh, spin-polarised, light settings): 14 s on 4 vCPUs (AMD EPYC).", "r²SCAN single point with exchange couplings (16 atoms, 5×5×5 k-mesh, spin-polarised): 3.4 min on 16 vCPUs (Intel Xeon).", "UppASD, classical Heisenberg Monte Carlo temperature scan with the model's ground state (5 spins and 971 couplings per cell, supercells of some thousands of spins): 3.7 min on 2 vCPUs (AMD EPYC).", "Together these used 63 vCPU-minutes."]}}